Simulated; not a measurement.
{"guest": "Pt", "face": "C49-TiSi₂(021)", "about": "Pt in place of Si, from the face inwards. That bears on whether it gathers at the face of a growing film of TiSi2, or is buried in it. The face was cut from the crystal with a = 3.54, b = 13.59, c = 3.57 Å, with Si outermost. By rev-vdW-DF2's static energies this ending would take up more Si even at the film's Si-poor limit, so the real face would probably be partly covered.", "method": "Plane-wave PAW DFT in VASP 6.6.1, with its usual datasets at 450 eV. rev-vdW-DF2 made the structures, from the proposals of the learned potential PET-MAD. RPBE, BEEF-vdW and r²SCAN+rVV10 are single points on those, with all lengths scaled to each one's own lattice. The face is an ideal one, in a small cell with no other defect, and energies are electronic unless they say otherwise. The slab is Ti24Si48, 11.8 Å thick with its lowest 24 atoms held, in a cell of 0.81 nm² by 25.3 Å. Its k-mesh is 2×2 shifted for structures and 4×4 shifted for energies, which are extrapolated from a Gaussian smearing of 0.2 eV, and have a dipole correction. The slab's runs have no spin, and each state was tested for a magnet from one start in rev-vdW-DF2. Against rev-vdW-DF2's, lengths are +0.8% in RPBE, -0.1% in BEEF-vdW, -0.4% in r²SCAN+rVV10. The guest is counted from solid Pt, and the atom that it replaces from solid Si, which needn't be in equilibrium with this compound.", "search": "One Si atom was replaced in each of 4 of its planes, which belong to 2 unlike sublattices. Energies are compared within each. At each site, PET-MAD relaxed 32 starts up to 1.5 Å off the site, and DFT the lowest one or two that stayed within 2.4 Å of it and left the other atoms on theirs. Any structure in which whole planes of the film had slid was set aside, even if lower, since these values are for the unfaulted film. The guest may be lower between the atoms, on top of the face, or where a neighbour has filled the site, none of which is sought here, and nor is any barrier.", "known_errors": ["Our check against measurements, mostly quoted ones, had only lone atoms in pure metals, with no halogen and only two on a lattice site. It added the interstitials' zero-point energies. For the deepest H's energy against the enthalpy of solution in the bulk, in 14 cases (H), rev-vdW-DF2 was off by a mean 0.11 eV (24% of their mean size), and by 21% in the changes between them, which met our mark. The first figure is 42% in RPBE, 52% in BEEF-vdW and 23% in r²SCAN+rVV10. For the face's state against the deepest, beside the enthalpy of segregation, in 15 cases (C, S, Si and H), rev-vdW-DF2 was off by a mean 0.29 eV (23% of their mean size), and by 56% in the changes between them, which missed our mark. The first figure is 25% in RPBE, 25% in BEEF-vdW and 30% in r²SCAN+rVV10. Those on a lattice site were off by 0.70 eV (50%) and 0.75 eV (79%), against measurements that we had marked beforehand as weak.", "In random samples, the differences between a case's states and tops moved by a mean 0.01 eV (1% of their mean size) and at most 0.10 eV, in 174 cases, with two more k-points each way in rev-vdW-DF2. Lone atoms' formation energies then moved by a mean 0.01 eV (1% of their mean size) and at most 0.14 eV, in 171 cases. The Bader charges' grid wasn't tested.", "Our DFT code, a second code with its own datasets, differed on the energies between states and tops by a mean 0.02 eV (1% of their mean size) and at most 0.14 eV, in 122 cases, and in r²SCAN+rVV10 by a mean 0.02 eV (1% of their mean size) and at most 0.15 eV, in 122 cases. It didn't repeat the formation energies.", "On lattice sites, a larger slab moved those differences in rev-vdW-DF2 by a mean 0.11 eV (13% of their mean size) and at most 0.53 eV, in 18 cases, and the formation energies by a mean 0.09 eV (5% of their mean size) and at most 0.59 eV, in 20 cases.", "Between the atoms, a larger slab moved those differences in rev-vdW-DF2 by a mean 0.08 eV (4% of their mean size) and at most 0.37 eV, in 9 cases, and the formation energies by a mean 0.05 eV (4% of their mean size) and at most 0.20 eV, in 9 cases.", "With three times the starts, on the same potential, 1 of 119 states and 1 of 15 tops were new or over 0.05 eV lower."], "sites": [{"site_under_the_outermost_atoms_Å": 0.0, "sublattice": "A", "the_guest_lies": "in the site", "formation_energy_eV": {"rev-vdW-DF2": -0.02, "RPBE": -0.3, "BEEF-vdW": -0.24, "r²SCAN+rVV10": -0.09, "range": "0.28 eV, 172% of their mean size", "signs": "too near zero to tell"}, "energy_over_that_at_5.4_Å_eV": {"rev-vdW-DF2": -0.41, "RPBE": -0.58, "BEEF-vdW": -0.71, "r²SCAN+rVV10": -0.43, "range": "0.30 eV, 56% of their mean size", "signs": "agree"}, "in_rev-vdW-DF2": {"move_off_the_site_Å": 0.6, "height_over_the_clean_face's_outermost_atoms_Å": 0.04, "nearest_neighbours_Å": {"Si": [2.41, 2.74], "Ti": [2.56, 2.56]}, "bader_charge_e": -1.09, "largest_move_of_a_film_atom_Å": 0.14, "it_and_its_neighbours_Å": "Pt 0.00 0.00 0.04; Si -0.69 0.48 -2.23; Ti 1.91 0.98 -1.35; Ti -0.24 -2.14 -1.35; Si 2.24 -1.55 -0.25"}}, {"site_under_the_outermost_atoms_Å": 0.3, "sublattice": "B", "the_guest_lies": "in the site", "formation_energy_eV": {"rev-vdW-DF2": -0.39, "RPBE": -0.63, "BEEF-vdW": -0.56, "r²SCAN+rVV10": -0.49, "range": "0.24 eV, 46% of their mean size", "signs": "agree"}, "energy_over_that_at_5.1_Å_eV": {"rev-vdW-DF2": -0.15, "RPBE": -0.31, "BEEF-vdW": -0.38, "r²SCAN+rVV10": -0.19, "range": "0.23 eV, 89% of their mean size", "signs": "agree"}, "in_rev-vdW-DF2": {"move_off_the_site_Å": 0.5, "height_over_the_clean_face's_outermost_atoms_Å": -0.4, "nearest_neighbours_Å": {"Si": [2.54, 2.54, 2.74, 2.82], "Ti": [2.6, 2.6, 3.05]}, "bader_charge_e": -1.04, "largest_move_of_a_film_atom_Å": 0.29, "it_and_its_neighbours_Å": "Pt 0.00 0.00 -0.40; Si 1.97 0.77 -1.81; Si -0.02 -2.11 -1.81; Ti -0.09 2.42 -1.35; Ti -2.29 -0.77 -1.35; Si -2.22 1.54 0.05; Si -0.79 0.55 -3.05; Ti 2.45 -1.69 -1.04"}}, {"site_under_the_outermost_atoms_Å": 5.1, "sublattice": "B", "the_guest_lies": "in the site", "formation_energy_eV": {"rev-vdW-DF2": -0.24, "RPBE": -0.32, "BEEF-vdW": -0.17, "r²SCAN+rVV10": -0.3, "range": "0.15 eV, 58% of their mean size", "signs": "agree"}, "in_rev-vdW-DF2": {"move_off_the_site_Å": 0.15, "height_over_the_clean_face's_outermost_atoms_Å": -5.16, "nearest_neighbours_Å": {"Si": [2.5, 2.5, 2.5, 2.5, 2.93, 2.93], "Ti": [2.68, 2.69, 2.82, 2.82]}, "bader_charge_e": -1.38, "largest_move_of_a_film_atom_Å": 0.15, "it_and_its_neighbours_Å": "Pt 0.00 0.00 -5.16; Si 0.40 1.83 -3.51; Si -1.57 -1.02 -3.51; Si 1.79 0.90 -6.66; Si -0.21 -2.00 -6.66; Ti -0.66 0.45 -7.72; Ti -2.11 1.46 -4.37; Ti 2.60 0.41 -4.16; Ti 0.54 -2.58 -4.16; Si -2.70 -0.22 -6.28; Si -0.75 2.60 -6.28"}}, {"site_under_the_outermost_atoms_Å": 5.4, "sublattice": "A", "the_guest_lies": "in the site", "formation_energy_eV": {"rev-vdW-DF2": 0.4, "RPBE": 0.28, "BEEF-vdW": 0.47, "r²SCAN+rVV10": 0.34, "range": "0.19 eV, 51% of their mean size", "signs": "agree"}, "in_rev-vdW-DF2": {"move_off_the_site_Å": 0.11, "height_over_the_clean_face's_outermost_atoms_Å": -5.44, "nearest_neighbours_Å": {"Si": [2.39, 2.4], "Ti": [2.67, 2.67, 2.69, 2.69, 2.88, 2.88]}, "bader_charge_e": -1.59, "largest_move_of_a_film_atom_Å": 0.15, "it_and_its_neighbours_Å": "Pt 0.00 0.00 -5.44; Si 1.82 -1.26 -6.32; Si 0.52 -0.36 -3.13; Ti -0.06 2.29 -4.08; Ti -2.16 -0.75 -4.08; Ti 1.36 1.28 -7.37; Ti -0.72 -1.73 -7.37; Ti 2.67 0.35 -4.43; Ti 0.62 -2.62 -4.43"}}], "run_times": ["rev-vdW-DF2 single points on a crystal at several volumes in VASP, 3 runs (1 to 6 atoms): 353 to 1,139 s each on 16 vCPUs (AMD EPYC, Intel Xeon).", "RPBE single points on a crystal at several volumes in VASP, 3 runs (1 to 6 atoms): 21 to 303 s each on 16 vCPUs (AMD EPYC, Intel Xeon).", "BEEF-vdW single points on a crystal at several volumes in VASP, 3 runs (1 to 6 atoms): 395 to 1,017 s each on 16 vCPUs (AMD EPYC).", "r²SCAN+rVV10 single points on a crystal at several volumes in VASP, 3 runs (1 to 6 atoms): 132 to 1,072 s each on 16 vCPUs (AMD EPYC).", "a search with the learned potential PET-MAD, 5 runs (72 atoms): 45 to 100 s each on 16 vCPUs (AMD EPYC).", "rev-vdW-DF2 relaxation of a slab in VASP, with the learned potential PET-MAD choosing the steps, 6 runs (72 atoms): 404 to 910 s each on 16 vCPUs (AMD EPYC, Intel Xeon).", "rev-vdW-DF2 single point on a slab in VASP, with Bader's charges by critic2, 5 runs (72 atoms): 879 to 1,569 s each on 16 vCPUs (AMD EPYC, Intel Xeon).", "RPBE, BEEF-vdW and r²SCAN+rVV10 single points on a slab in VASP, 5 runs (72 atoms): 4,184 to 5,903 s each on 16 vCPUs (AMD EPYC, Intel Xeon).", "rev-vdW-DF2 test for spin in VASP, 5 runs (72 atoms): 856 to 1,625 s each on 16 vCPUs (AMD EPYC, Intel Xeon)."]}